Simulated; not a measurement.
{"formula": "Ca2SnMoO6", "space_group": "P2_1/c", "property": "band gap and magnetic moments under pressure", "method": {"name": "r²SCAN, from cells of slightly less and more volume with the shape and atoms relaxed, at 0 K", "program": "dft", "known_error": "In our tests of r²SCAN on nine mostly stiff crystals without moments, the gap's dE/d ln V was on average 1.0 eV from the measured one and its dE/dP 7 meV per GPa, though a soft crystal's error per GPa can be many times that, and those tests say nothing of a magnet's slopes."}, "notes": ["The slopes leave out spin–orbit coupling, which can change them.", "The remaining notes are on the crystal's structure and ground state.", "r²SCAN can choose the wrong magnetic order, or give one to a crystal that really has none."], "caution": "The crystal's structure or ground state is in some doubt; see the notes after the results.", "values": {"gap_slope_with_pressure_meV_per_GPa": -6.2, "gap_slope_with_log_volume_eV": 1.08, "least_direct_gap_slope_with_log_volume_eV": 1.03, "log_moment_slope_with_log_volume": 0.09, "hydrostatic_bulk_modulus_GPa": 172}, "structure": {"cell": {"a": 5.463, "b": 5.714, "c": 9.493, "beta": 124.65}, "sites": [["Ca", "4e", 0.2653, 0.0546, 0.7497], ["Sn", "2a", 0, 0, 0], ["Mo", "2d", 0.5, 0, 0.5], ["O", "4e", 0.1536, 0.0389, 0.2548], ["O", "4e", 0.2519, 0.6975, 0.05], ["O", "4e", 0.3552, 0.1972, 0.0544]], "relaxed_in": "r²SCAN", "starting_structure": "a calculated one from the Alexandria database"}, "ground_state": {"method": "r²SCAN", "program": "dft", "energy_above_hull_meV_per_atom": 87, "band_gap_eV": 0.39, "band_gap_with_spin_orbit_eV": 0.39, "magnetic_order": "ferromagnetic"}, "notes_on_the_results": {"notes": ["With 1% less and more volume (steps of 0.01 in ln V), and the shape and atoms relaxed, in the same magnetic order, the pressure changes by +1.76 and −1.69 GPa, which is a bulk modulus of 172 GPa. Each 1% of volume changes a by 0.38%, b by 0.27% and c by 0.39%, and the angles too.", "The r²SCAN gap changes by −11 meV when squeezed and by +11 meV when stretched, so dE/d ln V is 1.08 eV and dE/dP is −6.2 meV per GPa.", "The least direct gap changes by −10 meV when squeezed and by +10 meV when stretched, so its dE/d ln V is 1.03 eV and its dE/dP is −6.0 meV per GPa.", "The integral of the spin density's size, which is 0.21 μB per atom, changes by −0.09% when squeezed and by +0.09% when stretched, so d ln m/d ln V is 0.09. The net moment doesn't change.", "The remaining notes are on the crystal's structure and ground state.", "Without a U, the gap in r²SCAN of a compound with moments on an open d shell can be several times too narrow."]}, "run_times": {"this_property": ["r²SCAN relaxation in a fixed cell, 7 runs (20 atoms, 160 k-points, spin-polarised): from 24 s (1 step) to 66 s (5 steps) on 16 vCPUs (AMD EPYC), summing to 5.1 min.", "r²SCAN single point with band energies, 3 runs (20 atoms, 160 k-points, bands at 60 k-points, spin-polarised): 27 to 33 s each on 16 vCPUs (AMD EPYC), summing to 92 s.", "Together these used 1.8 vCPU-hours."]}}